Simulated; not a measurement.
{"formula": "Pd6AgAl", "space_group": "P4/mmm", "property": "plasma frequency and Fermi velocity", "method": {"name": "r²SCAN", "program": "The DFT code and BoltzTraP2 26.3.1", "known_error": "In our tests on 28 metals, its plasma frequencies missed the measured ones by 13% in the median and were mostly too high, most of all in the magnets Fe and FeSn, at 1.7 and 2.6 times the measured."}, "notes": ["BoltzTraP2 interpolated the bands from 7446 irreducible k-points. The sums over the Fermi surface are at 300 K, without spin–orbit coupling. The plasma frequency is Drude's, unscreened. All electrons are taken to have one mean free path λ, which isn't calculated. Correlations that make electrons heavier are left out."], "values": {"plasma_frequency_eV": 5.57, "rms_fermi_velocity_1e5_m_per_s": 4.47, "resistivity_times_mean_free_path_1e-16_ohm_m2": 8.75, "lowest_plasma_frequency_eV": 5.57, "highest_plasma_frequency_eV": 5.58, "resistivity_times_mean_free_path_along_best_axis_1e-16_ohm_m2": 8.4, "resistivity_times_mean_free_path_along_worst_axis_1e-16_ohm_m2": 8.93}, "structure": {"cell": {"a": 3.964, "c": 7.626}, "sites": [["Pd", "1a", 0, 0, 0], ["Pd", "1b", 0, 0, 0.5], ["Pd", "4i", 0, 0.5, 0.2614], ["Ag", "1c", 0.5, 0.5, 0], ["Al", "1d", 0.5, 0.5, 0.5]], "relaxed_in": "r²SCAN", "starting_structure": "a calculated one from the Alexandria database"}, "ground_state": {"method": "r²SCAN", "program": "dft", "energy_above_hull_meV_per_atom": 43, "magnetic_order": "none"}, "notes_on_the_results": {"notes": ["The plasma frequency is 5.57 eV in the ab plane and 5.58 along c, with a root mean square of 5.57. On their own k-mesh, these sums have 0.89 states per eV and atom at the Fermi level.", "The resistivity times λ is 8.93 × 10⁻¹⁶ Ω m² in the ab plane and 8.40 along c, with a harmonic mean of 8.75."]}, "run_times": {"this_property": ["r²SCAN single point with band energies, 2 runs (8 atoms, 384 k-points): 8 s (bands at 168 k-points) and 14 s (bands at 72 k-points) on 4 vCPUs (AMD EPYC).", "r²SCAN single point with band energies, 17 runs (8 atoms, 384 k-points): from 9 s (bands at 405 k-points) to 46 s (bands at 900 k-points) on 16 vCPUs, summing to 4.6 min.", "BoltzTraP2, band interpolation and Boltzmann transport, 5 runs (8 atoms): from 10 s (8 bands, 168 irreducible k-points) to 63 s (8 bands, 2,700 irreducible k-points) on 4 vCPUs (AMD EPYC), summing to 1.8 min.", "BoltzTraP2, band interpolation and Boltzmann transport (8 atoms, 8 bands, 7,446 irreducible k-points): 4.4 min on 32 vCPUs (AMD EPYC).", "Together these used 3.7 vCPU-hours."]}}